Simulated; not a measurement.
{"formula": "C12H26N6O8", "space_group": "P-1", "property": "effective masses", "method": {"name": "r²SCAN+rVV10 without spin–orbit coupling or phonons, as the bare bands' conductivity masses, averaged over each edge's carriers at 300 K", "program": "The DFT code and BoltzTraP2 26.3.1", "known_error": "We have no test on bands as narrow as its holes', whose masses depend strongly on the functional, and whose real carriers often hop as small polarons, while in our tests the electrons' masses of 12 semiconductors were 8% off HSE06's."}, "notes": ["A carrier's mass is the harmonic mean over directions.", "The distance to the next band is the least at one k-point, among the states within 0.1 eV of the edge.", "A density-of-states mass gives the effective density of states at 300 K, and can lie under the conductivity mass where a band isn't parabolic.", "Values are capped at 50 mₑ. A heavier mass is only rough, and the interpolation's noise can make it far too light.", "Coordinates of k are in the reciprocal axes of the conventional cell.", "The remaining notes are on the crystal's structure and ground state.", "The gap in r²SCAN+rVV10 is typically 20 to 30% too narrow, by our tests."], "values": {"electron_mass_mₑ": 1.8, "electron_masses_by_direction_mₑ": {"at 4° from [110]": 1.3, "at 7° from [1−11]": 1.4, "at 30° from [10−1]": 4.3}, "electron_density_of_states_mass_mₑ": 3.0, "effective_density_of_conduction_states_at_300_K_per_cm3": 1.3e+20, "conduction_bottom_at": "near k = (−0.25, 0.17, 0.42)", "distance_to_the_next_conduction_band_eV": 0.19, "hole_mass_mₑ": 17, "hole_masses_by_direction_mₑ": {"at 25° from [1−11]": 9.3, "at 19° from [11−1]": 17, "at 3° from [1−1−1]": "over 50"}, "hole_density_of_states_mass_mₑ": 10, "effective_density_of_valence_states_at_300_K_per_cm3": 8.3e+20, "valence_top_at": "zone-boundary point k = (0.5, −0.5, 0)", "distance_to_the_next_valence_band_eV": 0.01}, "structure": {"cell": {"a": 5.148, "b": 8.395, "c": 10.341, "alpha": 69.65, "beta": 76.22, "gamma": 88.8}, "sites": [["C", "2i", 0.0251, 0.717, 0.1559], ["C", "2i", 0.0442, 0.5316, 0.2416], ["C", "2i", 0.1359, 0.2475, 0.9538], ["C", "2i", 0.2336, 0.5258, 0.3346], ["C", "2i", 0.2588, 0.3554, 0.4427], ["C", "2i", 0.3924, 0.8822, 0.7424], ["H", "1a", 0, 0, 0], ["H", "1h", 0.5, 0.5, 0.5], ["H", "2i", 0.0621, 0.2145, 0.7726], ["H", "2i", 0.1196, 0.4611, 0.1706], ["H", "2i", 0.1532, 0.5267, 0.6922], ["H", "2i", 0.119, 0.814, 0.6506], ["H", "2i", 0.1754, 0.6133, 0.3926], ["H", "2i", 0.2264, 0.7782, 0.1007], ["H", "2i", 0.2186, 0.0278, 0.5847], ["H", "2i", 0.2883, 0.6257, 0.8496], ["H", "2i", 0.3339, 0.0073, 0.1958], ["H", "2i", 0.4348, 0.5743, 0.2675], ["H", "2i", 0.4535, 0.8722, 0.3395], ["H", "2i", 0.4677, 0.2914, 0.0977], ["O", "2i", 0.1314, 0.2249, 0.4568], ["O", "2i", 0.136, 0.0894, 0.0321], ["O", "2i", 0.2624, 0.3631, 0.9663], ["O", "2i", 0.4208, 0.3558, 0.5215], ["N", "2i", 0.2362, 0.9082, 0.6528], ["N", "2i", 0.4035, 0.7286, 0.8373], ["N", "2i", 0.4585, 0.9868, 0.2618]], "relaxed_in": "r²SCAN+rVV10", "starting_structure": "a measured one from the Crystallography Open Database"}, "ground_state": {"method": "r²SCAN+rVV10", "program": "dft", "energy_above_hull_meV_per_atom": 77, "magnetic_order": "none"}, "notes_on_the_results": {"notes": ["Holes, whose edge lies at the zone-boundary point k = (0.5, −0.5, 0): 9.29 mₑ at 25° from [1−11], 17.4 at 19° from [11−1] and 66 at 3° from [1−1−1], with a harmonic mean of 16.6. Their density-of-states mass, with all bands and valleys, is 10.3 mₑ. At the edge's own wavevector, the next band lies 0.10 eV lower. Among the states within 0.1 eV of the edge, that vertical distance falls to about 0.01 eV.", "The remaining notes are on the crystal's structure and ground state.", "Its volume ends 5% smaller than in the measured structure from which it began. The calculation leaves out thermal and zero-point expansion."]}, "run_times": {"this_property": ["r²SCAN+rVV10 single point with band energies, 5 runs (52 atoms, 36 k-points): from 18 s (bands at 82 k-points) to 27 s (bands at 320 k-points) on 16 vCPUs (AMD EPYC), summing to 1.9 min.", "BoltzTraP2, band interpolation and Boltzmann transport (52 atoms, 12 bands, 600 irreducible k-points): 9 s on 4 vCPUs (AMD EPYC).", "Together these used 32 vCPU-minutes."]}}